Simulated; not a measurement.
{"title": "First ligand exchange, on Si(100)-(2×1), with one NH₂ and one H on each dimer, and every NH₂ on the same side of the row: HfCl₄ binds at N–H and loses Cl as HCl", "sort": "first ligand exchange", "process": "Steps of this sort occur in a precursor's half-cycle of atomic layer deposition. These molecules and this surface are one of many combinations that were calculated for comparison, and need not be a working process.", "equation": "N–H* + HfCl₄ → N–HfCl₃* + HCl", "notation": "A star marks what is bound to the surface.", "surface": "Si(100)-(2×1), with one NH₂ and one H on each dimer, and every NH₂ on the same side of the row", "molecules": ["HfCl₄, hafnium tetrachloride", "HCl, hydrogen chloride"], "series": [{"series": "on several surfaces: HfCl₄ binds at X–H and loses Cl as HCl", "what_changes": "the surface", "here": "Si(100)-(2×1), with one NH₂ and one H on each dimer, and every NH₂ on the same side of the row"}, {"series": "on Si(100)-(2×1), with one NH₂ and one H on each dimer, and every NH₂ on the same side of the row: MCl₄ binds at N–H and loses Cl as HCl", "what_changes": "the central atom M", "here": "Hf"}, {"series": "on Si(100)-(2×1), with one NH₂ and one H on each dimer, and every NH₂ on the same side of the row: HfL₄ binds at N–H and loses L as HL", "what_changes": "the ligand L", "here": "Cl"}], "method": {"slab": "The slab was cut from the bulk crystal, with 7 atomic layers and an H-capped back. The lowest 2 layers and their H are held. The top's arrangement is the lowest in DFT of several that annealing with the learned potential PET-MAD-S proposed. The cell has r²SCAN+rVV10's own lattice constants. For this record DFT relaxed all but the 32 held atoms of the slab's 88 (Si₅₆N₄H₂₈), in a periodic cell of 10.87 by 10.87 Å at 90° (1.18 nm²) that is 27.5 Å high.", "dft": "Plane-wave PAW DFT in our DFT code, with a cutoff of 510 eV (around which the plane waves fade out), a 2×2 mesh of k-points shifted from Γ by 0.5 and 0.5 of a step, Gaussian smearing of 0.01 eV and a dipole correction. Each gas is one molecule in a box, at the same cutoff. Structures were converged on r²SCAN+rVV10's own forces, to 0.03 eV/Å unless a doubt says otherwise, by our optimiser, in which a learned potential only chooses the next point. Each energy is then a single point with a search for lower electronic states, magnetic ones included. The values in HSE06-D3(BJ), rev-vdW-DF2, RPBE and ωB97M-V are such single points on r²SCAN+rVV10's structures, and not those methods' own minima or saddles. RPBE has no dispersion term, so can put a state that dispersion binds, as it does a large adsorbed molecule, far too high.", "search": "Paths were searched with the potential PET-MAD (PET-MAD-S 1.6, learned from r²SCAN without spin), with D3(BJ) added. From 8 choices of reacting atoms it relaxed 216 poses with the bonds half made, tried to climb from 32 of them to saddles, and drove the bonds from 20 other starts, and found 45 paths, repeats included. The choices were of these sorts: at an NH₂ bonded to one Si, with that group's own hydrogen; at an NH₂ bonded to one Si, with the proton brought to an NH₂ bonded to one Si; at an NH₂ bonded to one Si, with that group's own hydrogen, from a start that also touches an NH₂ bonded to one Si. A second learned potential made 157 further searches for saddles and relaxed 200 poses of the adsorbed gas. The path that is given began as the second potential's proposal. 6 of the lowest paths were then tried in DFT. The record gives one that runs downhill from the gas if there is one, and otherwise the lowest, preferring those without side reactions. Each saddle has a negative curvature in DFT, and was followed down on both sides. A lower path, or another reaction altogether, may exist. Any barrier between the gas and the path's start wasn't searched for in DFT.", "zero_point_terms": "They are harmonic, from the vibrations of 13 atoms at and around the reacting bonds, with all the others held. Each is for r²SCAN+rVV10's own states, and needn't suit a method whose value is between others.", "warnings": "The optimiser's points go through the program's interface for dynamics, which can warn of a trajectory's energy whenever the search jumps to an unrelated structure. A real change of electronic state at a given structure shows against its single point, and is then listed as a doubt."}, "known_errors": ["This sort of step missed our check against measurements. Against 4 measured apparent activation energies, of silanes with silica's OH and of water with Al–CH₃, with zero-point terms added, r²SCAN+rVV10 was off by 0.27 eV on average (31% of their mean size), and too low in 2. On the same structures the error was 0.26 eV (30%) in HSE06-D3(BJ), 0.28 eV (33%) in rev-vdW-DF2, 0.48 eV (56%) in RPBE. Of 5 differences over 0.3 eV between those cases, r²SCAN+rVV10 had the right sign in 3, and was off by 0.45 eV (55%) on average. One reference was measured in supercritical CO₂, and one is our slope through two measured rates. No barrier of a metal precursor, or on a nitride, was checked. As a rough test of energies, one molecule's ligand exchanges in r²SCAN+rVV10 released this share of a whole cycle's measured heat, which includes the film's condensation: 72% for Al₂O₃.", "In 97 random steps of this kind, searched with one potential, a second search with twice the tries found a path more than 0.1 eV lower, or one with no barrier, in 16, where barriers averaged 0.9 eV. Three slower ones hadn't ended, and neither search can find a mechanism that wasn't among its routes.", "On our structures, mostly of non-metals, VASP's single points repeated 133 of r²SCAN+rVV10's barriers to 0.008 eV on average (1% of their mean size), and 159 reaction energies to 0.012 eV (1%). A finer k-mesh moved such values by under 0.01 eV on average (under 1%), and by 0.17 eV at most.", "Energies are electronic ones, extrapolated to no smearing, with no zero-point, thermal or entropy terms and no spin–orbit coupling. They hold for this slab and coverage, and the slab's size wasn't varied for this case."], "doubts": ["Some of these results are doubtful; see the notes after them."], "reacting_bonds": {"site_and_mechanism": "at an NH₂ bonded to one Si, with the proton brought to an NH₂ bonded to one Si (as the search began, since a pair that it drew together doesn't meet on the path)", "bonds_to_form": ["Hf89–N86"], "bonds_to_break": ["N86–H87", "Hf89–Cl91"], "pairs_that_the_search_drew_together": ["H87–Cl91", "H87–N83"]}, "outcome": "Two saddles were found on the path. The path's largest rise is from the adsorbed complex to the products apart.", "values": [{"quantity": "barrier", "definition": "The energy of saddle 2 less that of the adsorbed complex. It's the path's largest rise from a minimum to a later saddle. The path itself starts 0.75 eV above the latter, and no barrier between those two was calculated.", "eV": {"r²SCAN+rVV10": 1.18, "rev-vdW-DF2": 0.96, "RPBE": 0.74, "ωB97M-V": 1.37}, "zero_point_term_to_add_eV": {"r²SCAN+rVV10": -0.07}}, {"quantity": "saddle's energy from the gas", "definition": "The energy of saddle 2 less that of the reactants apart. It's negative where the saddle lies below the gas's level.", "eV": {"r²SCAN+rVV10": -0.63, "HSE06-D3(BJ)": -0.86, "rev-vdW-DF2": -0.62, "RPBE": 0.48, "ωB97M-V": -0.66}, "agreement": "The slab's 4 methods with dispersion agree on the sign, and span 0.24 eV, or 38% of r²SCAN+rVV10's value. RPBE, without dispersion, has the opposite sign to r²SCAN+rVV10.", "zero_point_term_to_add_eV": {"r²SCAN+rVV10": 0.04}}, {"quantity": "reverse barrier", "definition": "The energy of saddle 1 less that of intermediate 1. It's the largest such rise on the way back from the path's end.", "eV": {"r²SCAN+rVV10": 0.47, "HSE06-D3(BJ)": 0.54, "rev-vdW-DF2": 0.46, "RPBE": 0.46, "ωB97M-V": 0.6}, "agreement": "The slab's 4 methods with dispersion span 0.14 eV, or 30% of r²SCAN+rVV10's value.", "zero_point_term_to_add_eV": {"r²SCAN+rVV10": -0.11}}, {"quantity": "largest rise", "definition": "Each method's own largest rise from one state to a later one, between the reactants and the products, among the states that it calculated. In r²SCAN+rVV10 it's from the adsorbed complex to the products apart.", "eV": {"r²SCAN+rVV10": 2.28, "HSE06-D3(BJ)": 2.27, "rev-vdW-DF2": 2.06, "RPBE": 1.26, "ωB97M-V": 2.41}, "agreement": "The slab's 4 methods with dispersion span 0.35 eV, or 15% of r²SCAN+rVV10's value.", "zero_point_term_to_add_eV": {"r²SCAN+rVV10": -0.26}}, {"quantity": "adsorption energy", "definition": "The energy of the adsorbed complex less that of the reactants apart. It's negative where the gas binds, before it reacts. Only places near the reacting sites were searched.", "eV": {"r²SCAN+rVV10": -1.81, "HSE06-D3(BJ)": -1.98, "rev-vdW-DF2": -1.58, "RPBE": -0.27, "ωB97M-V": -2.04}, "agreement": "The slab's 4 methods with dispersion agree on the sign, and span 0.46 eV, or 25% of r²SCAN+rVV10's value. RPBE, without dispersion, has the same sign as r²SCAN+rVV10.", "zero_point_term_to_add_eV": {"r²SCAN+rVV10": 0.11}}, {"quantity": "reaction energy", "definition": "The energy of the products apart less that of the reactants apart. It's negative where the step releases energy. The surface after was relaxed from this path's end, and may not be in its lowest form.", "eV": {"r²SCAN+rVV10": 0.48, "HSE06-D3(BJ)": 0.28, "rev-vdW-DF2": 0.47, "RPBE": 0.99, "ωB97M-V": 0.37}, "agreement": "The slab's 4 methods with dispersion agree on the sign, and span 0.20 eV, or 42% of r²SCAN+rVV10's value. RPBE, without dispersion, has the same sign as r²SCAN+rVV10.", "zero_point_term_to_add_eV": {"r²SCAN+rVV10": -0.15}}, {"quantity": "reaction energy to the lowest product found", "definition": "The same equation's energy, to the lowest product of a separate search over sites and conformers, which a learned potential proposed and DFT relaxed. No path to that product was calculated. This case's series take this value. Its route or site, before it relaxed: at an NH₂ bonded to one Si, with that group's own hydrogen, from a start that also touches an NH₂ bonded to one Si. In it N83 is bonded to H85, Si55 and Hf89; N86 is bonded to H88, H87, Si56 and Hf89; Hf89 is bonded to N83, Cl92, N86, Cl90 and Cl93.", "eV": {"r²SCAN+rVV10": -0.05, "HSE06-D3(BJ)": -0.28, "rev-vdW-DF2": 0.01, "RPBE": 0.97, "ωB97M-V": -0.24}, "agreement": "The slab's 4 methods with dispersion lie on both sides of zero, and span 0.29 eV. RPBE, without dispersion, has the opposite sign to r²SCAN+rVV10."}, {"quantity": "reaction energy before anything leaves", "definition": "The energy of the path's end less that of the reactants apart. At the path's end the acid is a salt, with its proton on N83, 3.4 Å from the halide.", "eV": {"r²SCAN+rVV10": -0.65, "HSE06-D3(BJ)": -0.91, "rev-vdW-DF2": -0.65, "RPBE": 0.55, "ωB97M-V": -0.73}, "agreement": "The slab's 4 methods with dispersion agree on the sign, and span 0.26 eV, or 40% of r²SCAN+rVV10's value. RPBE, without dispersion, has the opposite sign to r²SCAN+rVV10.", "zero_point_term_to_add_eV": {"r²SCAN+rVV10": 0.05}}, {"quantity": "desorption energy of what leaves", "definition": "The energy of the products apart less that of the path's end. It includes the surface's relaxation afterwards, and no barrier to it was searched for. At the path's end the acid is a salt, with its proton on N83, 3.4 Å from the halide.", "eV": {"HSE06-D3(BJ)": 1.19, "rev-vdW-DF2": 1.12, "RPBE": 0.44, "ωB97M-V": 1.1}, "zero_point_term_to_add_eV": {"r²SCAN+rVV10": -0.2}}], "rate_constants": {"about": "log₁₀ of rates in s⁻¹ over one saddle at one site, by harmonic transition-state theory. Each takes its method's energies, and r²SCAN+rVV10's quantum vibrations of the atoms that the zero-point terms cover, with those under 50 cm⁻¹ raised to that. The spread is that of the methods with dispersion. It isn't the whole error, since tunnelling, other paths, anharmonic motion and the other atoms' entropy are left out. None is given where a barrier is too low for the theory, or from a molecule that the method binds by under 3kT. They haven't been checked against measurements, and aren't rates of growth or etching.", "tables": [{"of": "From the gas over saddle 2. It's for a free site and an ideal gas at 1 Torr, and holds while adsorbed molecules mostly desorb again. None is given where they would mostly fill the site. The products lie above this saddle, so the whole step can be far slower.", "rates": [{"celsius": 300, "log10_per_second": {"r²SCAN+rVV10": null, "HSE06-D3(BJ)": null, "rev-vdW-DF2": 4.4, "RPBE": -5.2, "ωB97M-V": null}}, {"celsius": 400, "log10_per_second": {"r²SCAN+rVV10": 3.8, "HSE06-D3(BJ)": null, "rev-vdW-DF2": 3.7, "RPBE": -4.5, "ωB97M-V": null}}]}, {"of": "From the adsorbed complex over saddle 2. The molecule can desorb instead, so this doesn't rank gases by how readily they react. The products lie above this saddle, so the whole step can be far slower.", "rates": [{"celsius": 100, "log10_per_second": {"r²SCAN+rVV10": -2.1, "HSE06-D3(BJ)": -1.5, "rev-vdW-DF2": 0.7, "RPBE": 3.7, "ωB97M-V": -4.8}, "spread_in_decades": 5.5}, {"celsius": 200, "log10_per_second": {"r²SCAN+rVV10": 1.1, "HSE06-D3(BJ)": 1.6, "rev-vdW-DF2": 3.3, "RPBE": 5.7, "ωB97M-V": -1.1}, "spread_in_decades": 4.4}, {"celsius": 300, "log10_per_second": {"r²SCAN+rVV10": 3.1, "HSE06-D3(BJ)": 3.5, "rev-vdW-DF2": 5.0, "RPBE": 6.9, "ωB97M-V": 1.4}, "spread_in_decades": 3.6}, {"celsius": 400, "log10_per_second": {"r²SCAN+rVV10": 4.6, "HSE06-D3(BJ)": 4.9, "rev-vdW-DF2": 6.1, "RPBE": null, "ωB97M-V": 3.1}, "spread_in_decades": 3.0}]}, {"of": "Backwards from intermediate 1 over saddle 1. The molecule can desorb instead, so this doesn't rank gases by how readily they react.", "rates": [{"celsius": 100, "log10_per_second": {"r²SCAN+rVV10": 7.5, "HSE06-D3(BJ)": 6.6, "rev-vdW-DF2": 7.7, "RPBE": 7.7, "ωB97M-V": 5.8}, "spread_in_decades": 1.9}, {"celsius": 200, "log10_per_second": {"r²SCAN+rVV10": 8.6, "HSE06-D3(BJ)": 7.8, "rev-vdW-DF2": 8.7, "RPBE": 8.7, "ωB97M-V": 7.2}, "spread_in_decades": 1.5}, {"celsius": 300, "log10_per_second": {"r²SCAN+rVV10": 9.3, "HSE06-D3(BJ)": 8.7, "rev-vdW-DF2": 9.4, "RPBE": 9.4, "ωB97M-V": 8.2}, "spread_in_decades": 1.2}, {"celsius": 400, "log10_per_second": {"r²SCAN+rVV10": 9.7, "HSE06-D3(BJ)": 9.2, "rev-vdW-DF2": 9.8, "RPBE": 9.9, "ωB97M-V": 8.8}, "spread_in_decades": 1.0}]}]}, "states": {"about": "All of these are r²SCAN+rVV10's, unless a key names another method. An atom's number is its place in the cell, and a bonded neighbour is any atom within about 1.3 times the sum of the covalent radii, which at a saddle can be a mere contact. Energies count from the surface before the step, with any arriving gas far away. An imaginary wavenumber is from DFT's curvature along a direction that the optimiser's model gave, so its size is a lower limit. Stiff vibrations are the harmonic ones above 1300 cm⁻¹, of the atoms around the reacting bonds alone. Bader's charges are left out where their basins were doubtful, and on a slab with covalent bonds between like atoms, where their signs can mislead. Löwdin's are on another scale, and are too positive by the electrons that their orbitals miss, as their mean shows. A slab's gap and edges are those of the whole thin slab at its k-points, surface states and underside included, so they aren't the material's own. Those points omit Γ, so they can overstate even the slab's gap, and serve only to compare states. Where a molecule has no bound empty level, its LUMO is a state of its box. The dipole is the whole cell's, and is positive where its positive end is on top.", "in_order": [{"state": "the surface before the step", "is": "a minimum", "lengths_Å": {"N86–H87": 1.01, "H87–N83": 3.12}, "stiff_vibrations_per_cm": [1574, 1576, 3500, 3501, 3592, 3592], "bonded_neighbours_Å": {"N83": "H85 1.01, H84 1.01, Si55 1.74", "N86": "H88 1.01, H87 1.01, Si56 1.74", "H87": "N86 1.01"}, "loewdin_charges_e": {"N83": -0.86, "N86": -0.86, "H87": 0.33, "mean of all atoms": 0.04}, "gap_eV": {"r²SCAN+rVV10": 1.51, "HSE06-D3(BJ)": 1.96}, "band_edges_from_the_vacuum_eV": {"r²SCAN+rVV10": {"highest_filled": -4.52, "lowest_empty": -3.01}, "HSE06-D3(BJ)": {"highest_filled": -4.82, "lowest_empty": -2.85}}, "dipole_e_Å": 0.43}, {"state": "the arriving gas", "is": "a molecule of HfCl₄", "lengths_Å": {"Hf89–Cl91": 2.3}, "bonded_neighbours_Å": {"Hf89": "Cl93 2.30, Cl90 2.30, Cl92 2.30, Cl91 2.30", "Cl91": "Hf89 2.30"}, "loewdin_charges_e": {"Hf89": 1.18, "Cl91": -0.25, "mean of all atoms": 0.04}, "homo_lumo_gap_eV": {"r²SCAN+rVV10": 5.88, "HSE06-D3(BJ)": 6.82}}, {"state": "the adsorbed complex", "is": "a minimum off the path, the lowest that was found with the gas whole, which may lie at another site", "energy_eV": -1.81, "lengths_Å": {"Hf89–Cl91": 2.36, "Hf89–N83": 2.4, "Hf89–N86": 2.42}, "stiff_vibrations_per_cm": [1549, 1553, 3430, 3439, 3499, 3514], "bonded_neighbours_Å": {"N83": "H85 1.02, H84 1.02, Si55 1.81, Hf89 2.40", "N86": "H87 1.02, H88 1.02, Si56 1.81, Hf89 2.42", "Hf89": "Cl91 2.36, Cl92 2.37, Cl90 2.38, Cl93 2.41, N83 2.40, N86 2.42", "Cl91": "Hf89 2.36"}, "loewdin_charges_e": {"N83": -0.78, "N86": -0.79, "Hf89": 1.19, "Cl91": -0.31, "mean of all atoms": 0.04}, "gap_eV": {"r²SCAN+rVV10": 1.52, "HSE06-D3(BJ)": 1.97}, "dipole_e_Å": -0.5, "other_bonds_since_the_reactants": "N83–Hf89 formed"}, {"state": "the path's start", "is": "a minimum", "energy_eV": -1.05, "lengths_Å": {"Hf89–N86": 2.27, "N86–H87": 1.04, "Hf89–Cl91": 2.4, "H87–Cl91": 2.92, "H87–N83": 2.04}}, {"state": "saddle 1", "is": "a saddle", "energy_eV": -0.74, "lengths_Å": {"Hf89–N86": 2.15, "N86–H87": 1.35, "Hf89–Cl91": 2.41, "H87–Cl91": 2.98, "H87–N83": 1.3}, "angles_deg": {"H87–N86–Hf89": 105, "Cl91–Hf89–N86": 81}, "imaginary_wavenumber_per_cm": 1117, "stiff_vibrations_per_cm": [1497, 1583, 1642, 3394, 3441, 3514], "bonded_neighbours_Å": {"N83": "H84 1.02, H85 1.02, H87 1.30, Si55 1.84", "N86": "H88 1.02, H87 1.35, Si56 1.79, Hf89 2.15", "H87": "N83 1.30, N86 1.35", "Hf89": "N86 2.15, Cl92 2.33, Cl93 2.35, Cl91 2.41, Cl90 2.44", "Cl91": "Hf89 2.41"}, "loewdin_charges_e": {"N83": -0.7, "N86": -0.83, "H87": 0.29, "Hf89": 1.21, "Cl91": -0.39, "mean of all atoms": 0.04}, "gap_eV": {"r²SCAN+rVV10": 1.53, "HSE06-D3(BJ)": 1.97}, "dipole_e_Å": -0.47}, {"state": "intermediate 1", "is": "a minimum", "energy_eV": -1.21, "lengths_Å": {"Hf89–N86": 2.02, "N86–H87": 3.87, "Hf89–Cl91": 2.49, "H87–Cl91": 3.08, "H87–N83": 1.03}, "stiff_vibrations_per_cm": [1420, 1614, 1628, 3158, 3217, 3259, 3472], "bonded_neighbours_Å": {"N83": "H85 1.03, H87 1.03, H84 1.04, Si55 1.89", "N86": "H88 1.02, Si56 1.72, Hf89 2.02", "H87": "N83 1.03", "Hf89": "N86 2.02, Cl93 2.35, Cl92 2.42, Cl90 2.42, Cl91 2.49", "Cl91": "Hf89 2.49"}, "loewdin_charges_e": {"N83": -0.62, "N86": -0.86, "H87": 0.35, "Hf89": 1.21, "Cl91": -0.44, "mean of all atoms": 0.04}, "gap_eV": {"r²SCAN+rVV10": 1.48, "HSE06-D3(BJ)": 1.93}, "dipole_e_Å": -0.61}, {"state": "saddle 2", "is": "a saddle", "energy_eV": -0.63, "lengths_Å": {"Hf89–N86": 1.96, "N86–H87": 3.9, "Hf89–Cl91": 3.75, "H87–Cl91": 3.3, "H87–N83": 1.02}, "angles_deg": {"H87–N86–Hf89": 75, "Cl91–Hf89–N86": 54}, "imaginary_wavenumber_per_cm": 29, "stiff_vibrations_per_cm": [1397, 1578, 1629, 2637, 2937, 3196, 3389], "bonded_neighbours_Å": {"N83": "H87 1.02, H84 1.03, H85 1.07, Si55 1.87", "N86": "H88 1.05, Si56 1.73, Hf89 1.96", "H87": "N83 1.02", "Hf89": "N86 1.96, Cl93 2.32, Cl90 2.33, Cl92 2.36", "Cl91": "none"}, "loewdin_charges_e": {"N83": -0.64, "N86": -0.83, "H87": 0.35, "Hf89": 1.24, "Cl91": -0.6, "mean of all atoms": 0.04}, "gap_eV": {"r²SCAN+rVV10": 1.52, "HSE06-D3(BJ)": 1.97}, "dipole_e_Å": -0.11}, {"state": "the path's end", "is": "a minimum", "energy_eV": -0.65, "lengths_Å": {"Hf89–N86": 1.96, "N86–H87": 3.82, "Hf89–Cl91": 4.19, "H87–Cl91": 3.39, "H87–N83": 1.02}, "stiff_vibrations_per_cm": [1369, 1590, 1632, 2730, 2955, 3196, 3408], "bonded_neighbours_Å": {"N83": "H87 1.02, H84 1.03, H85 1.06, Si55 1.87", "N86": "H88 1.05, Si56 1.74, Hf89 1.96", "H87": "N83 1.02", "Hf89": "N86 1.96, Cl93 2.31, Cl90 2.33, Cl92 2.36", "Cl91": "none"}, "loewdin_charges_e": {"N83": -0.64, "N86": -0.83, "H87": 0.35, "Hf89": 1.23, "Cl91": -0.58, "mean of all atoms": 0.04}, "gap_eV": {"r²SCAN+rVV10": 1.52, "HSE06-D3(BJ)": 1.97}, "dipole_e_Å": 0.05}, {"state": "the surface after the step", "is": "a minimum", "lengths_Å": {"Hf89–N86": 1.99}, "stiff_vibrations_per_cm": [1573, 3471, 3507, 3599], "bonded_neighbours_Å": {"N83": "H85 1.01, H84 1.01, Si55 1.74", "N86": "H88 1.02, Si56 1.76, Hf89 1.99", "Hf89": "N86 1.99, Cl93 2.31, Cl92 2.33, Cl90 2.34"}, "loewdin_charges_e": {"N83": -0.85, "N86": -0.85, "Hf89": 1.24, "mean of all atoms": 0.04}, "gap_eV": {"r²SCAN+rVV10": 1.49, "HSE06-D3(BJ)": 1.94}, "band_edges_from_the_vacuum_eV": {"r²SCAN+rVV10": {"highest_filled": -5.06, "lowest_empty": -3.57}, "HSE06-D3(BJ)": {"highest_filled": -5.35, "lowest_empty": -3.41}}, "dipole_e_Å": 0.07}, {"state": "the leaving gas", "is": "a molecule of HCl", "lengths_Å": {"H87–Cl91": 1.28}, "stiff_vibrations_per_cm": [2970], "bonded_neighbours_Å": {"H87": "Cl91 1.28", "Cl91": "H87 1.28"}, "loewdin_charges_e": {"H87": 0.28, "Cl91": -0.19, "mean of all atoms": 0.05}, "homo_lumo_gap_eV": {"r²SCAN+rVV10": 7.77, "HSE06-D3(BJ)": 8.29}}]}, "structures": {"about": "Positions in Å of the reacting groups and the atoms that hold them, with the vacuum along +z. The slab is periodic in its plane, so two bonded atoms may be printed a cell apart. The minima and saddles are r²SCAN+rVV10's.", "the path's start": "Si55 8.71 -0.47 14.94; Si56 11.36 2.17 14.90; N83 8.54 0.13 16.59; H84 8.51 -0.58 17.32; H85 7.78 0.78 16.76; N86 10.49 2.48 16.49; H87 9.92 1.62 16.67; H88 9.75 3.16 16.29; Hf89 11.10 3.09 18.59; Cl90 13.30 2.62 17.73; Cl91 8.71 3.35 18.69; Cl92 11.23 1.56 20.32; Cl93 11.58 5.30 19.16", "saddle 1": "Si55 8.75 -0.46 14.86; Si56 11.31 2.15 14.93; N83 8.71 0.30 16.54; H84 8.89 -0.34 17.30; H85 7.84 0.78 16.77; N86 10.38 2.34 16.45; H87 9.59 1.26 16.56; H88 9.62 3.00 16.26; Hf89 10.96 2.79 18.48; Cl90 13.24 2.59 17.65; Cl91 8.57 3.04 18.72; Cl92 11.10 0.86 19.78; Cl93 11.39 4.95 19.28", "saddle 2": "Si55 8.68 -0.59 14.85; Si56 11.42 2.23 14.97; N83 8.10 -0.38 16.61; H84 7.32 -1.04 16.80; H85 7.82 0.63 16.77; N86 10.94 2.66 16.58; H87 8.85 -0.55 17.29; H88 9.92 2.91 16.58; Hf89 11.30 2.21 18.45; Cl90 13.61 2.36 18.68; Cl91 7.90 2.58 16.90; Cl92 10.67 -0.04 18.80; Cl93 10.29 3.74 19.85", "the path's end": "Si55 8.70 -0.60 14.83; Si56 11.43 2.20 14.98; N83 8.13 -0.39 16.61; H84 7.35 -1.04 16.81; H85 7.85 0.62 16.73; N86 11.01 2.55 16.64; H87 8.88 -0.57 17.27; H88 10.00 2.83 16.68; Hf89 11.63 1.92 18.39; Cl90 13.92 2.30 18.57; Cl91 7.95 2.59 16.49; Cl92 11.06 -0.37 18.53; Cl93 10.46 3.12 19.98"}, "notes_on_the_results": {"doubts": ["The path's start lies 0.75 eV above the adsorbed complex. No path up to it was converged, so a higher saddle may lie there. Or a much easier way may start from that complex.", "This path's product lies 0.5 eV above the lowest that was found in r²SCAN+rVV10, so the rise to it is this path's alone, and the step's may be far lower."]}, "run_times": ["search for the step's paths with the learned potential PET-MAD and D3(BJ) (93 atoms): 2,394 s on 16 vCPUs (Intel Xeon).", "first guesses at the step's saddles with the learned potential PET-MAD and D3(BJ) (93 atoms): 235 s on 16 vCPUs (Intel Xeon).", "searches for saddles and their ends with a learned potential, and not DFT, 3 runs (93 atoms): 17 to 463 s each on one shared H100.", "turning groups about their bonds, with no energies: 2 s on 4 vCPUs (Intel Xeon).", "relaxations with a learned potential, and not DFT, 2 runs (91 to 93 atoms): 29 to 42 s each on one shared H100.", "checks of the proposed structures with the learned potential PET-MAD and D3(BJ), 2 runs (93 atoms): 31 to 120 s each on 8 vCPUs (Intel Xeon).", "r²SCAN+rVV10 relaxation in our DFT code, with the learned potential PET-MAD choosing the steps, 9 runs (88 to 93 atoms): 31 to 107 s each on 16 vCPUs (AMD EPYC).", "r²SCAN+rVV10 single point in our DFT code, with a search for lower electronic states, 14 runs (88 to 93 atoms): 48 to 217 s each on 16 vCPUs (AMD EPYC, Intel Xeon).", "r²SCAN+rVV10 relaxation of a molecule in our DFT code, with the learned potential PET-MAD choosing the steps, 2 runs (2 to 5 atoms): 16 to 30 s each on 8 vCPUs (AMD EPYC).", "r²SCAN+rVV10 single point of a molecule in our DFT code, with a search for lower electronic states, 2 runs (2 to 5 atoms): 22 to 28 s each on 8 vCPUs (AMD EPYC).", "r²SCAN+rVV10 search for saddles and their ends in our DFT code, with the learned potential PET-MAD choosing the steps (93 atoms): 1,964 s on 16 vCPUs (Intel Xeon).", "search for the lowest product with the learned potential PET-MAD and D3(BJ) (93 atoms): 260 s on 16 vCPUs (AMD EPYC).", "rev-vdW-DF2 single point in our DFT code, with a search for lower electronic states, 3 runs (88 to 93 atoms): 61 to 83 s each on 16 vCPUs (AMD EPYC, Intel Xeon).", "RPBE single point in our DFT code, with a search for lower electronic states, 3 runs (88 to 93 atoms): 39 to 55 s each on 16 vCPUs (AMD EPYC).", "HSE06-D3(BJ) single point in our DFT code, with a search for lower electronic states, 2 runs (88 to 91 atoms): 14 to 17 s each on one H200.", "ωB97M-V single point in our DFT code, with a search for lower electronic states, 3 runs (88 to 93 atoms): 31 to 42 s each on one H200.", "rev-vdW-DF2 single point of a molecule in our DFT code, with a search for lower electronic states, 2 runs (2 to 5 atoms): 16 to 20 s each on 8 vCPUs (AMD EPYC).", "RPBE single point of a molecule in our DFT code, with a search for lower electronic states, 2 runs (2 to 5 atoms): 9 to 10 s each on 8 vCPUs (AMD EPYC).", "HSE06-D3(BJ) single point of a molecule in our DFT code, with a search for lower electronic states, 2 runs (2 to 5 atoms): 16 to 24 s each on 8 vCPUs (AMD EPYC).", "ωB97M-V single point of a molecule in our DFT code, with a search for lower electronic states, 2 runs (2 to 5 atoms): 40 to 48 s each on 8 vCPUs (AMD EPYC).", "rev-vdW-DF2 single points on 5 structures in our DFT code, with a search for lower electronic states (93 atoms): 282 s on 16 vCPUs (AMD EPYC).", "RPBE single points on 5 structures in our DFT code, with a search for lower electronic states (93 atoms): 226 s on 16 vCPUs (AMD EPYC).", "HSE06-D3(BJ) single points on 5 structures in our DFT code, with a search for lower electronic states (93 atoms): 63 s on one H200.", "ωB97M-V single points on 5 structures in our DFT code, with a search for lower electronic states (93 atoms): 220 s on one H100.", "r²SCAN+rVV10 force constants by finite differences in our DFT code, 7 runs (88 to 93 atoms): 457 to 928 s each on 16 vCPUs (AMD EPYC).", "r²SCAN+rVV10 force constants by finite differences in our DFT code, 2 runs (2 to 5 atoms): 35 to 83 s each on 8 vCPUs (AMD EPYC).", "HSE06-D3(BJ) single point in our DFT code, with a search for lower electronic states (93 atoms): 22 s on one H100."]}